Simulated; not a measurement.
{"formula": "SrLaCrO4", "space_group": "I4mm", "property": "magnetocrystalline anisotropy and orbital moments", "method": {"name": "r²SCAN with spin–orbit coupling, in the projected form, by second variation", "program": "dft", "known_error": "On insulators with first-row d³ or high-spin d⁵ ions in our tests, it missed the measured anisotropy by up to 0.35 meV per magnetic atom. On eight of those in the DFT code, second variation missed by up to 0.13 meV, which was half of that crystal's measured value, and gave the wrong sign for one with a tiny anisotropy. r²SCAN has no unique form for spins that can tilt. On 60 random magnets with small cells, in the DFT code but with older PAW data and coarser k-meshes, the spin–orbit part in its multicollinear form, which we trust less, differed from the projected form's by a median of 21%, and had the other sign for 6. In the projected form, second variation came within 10% of self-consistent runs for 56 of the 58 of those that had both."}, "notes": ["In the calculated order, spins are opposed in all of the Cr–Cr pairs at 3.87 Å and in none at 5.47 Å. The real crystal's pattern can be another.", "Spin–orbit coupling is added to the collinear state by second variation. In r²SCAN the spin moments within atomic spheres are Cr ±2.28 μB. This calculation leaves out the U, so its moments and gap differ from the ground state's. Without spin–orbit coupling, and on a rough k-mesh, the gap is about 2.2 eV.", "The anisotropy is for 0 K, and includes the dipolar energy. We haven't tested the orbital moments against measurements.", "The remaining notes are on the crystal's structure and ground state.", "In our tests on oxides, the gap in r²SCAN with a U missed measured ones by 0.5 eV on average, and was about as often too wide as too narrow.", "r²SCAN+U can choose the wrong magnetic order, or give one to a crystal that really has none."], "caution": "Some of these results are doubtful; see the notes after them.", "structure": {"cell": {"a": 3.871, "c": 12.416}, "sites": [["Sr", "2a", 0, 0, 0], ["La", "2a", 0, 0, 0.2824], ["Cr", "2a", 0, 0, 0.6387], ["O", "2a", 0, 0, 0.4724], ["O", "2a", 0, 0, 0.804], ["O", "4b", 0, 0.5, 0.1458]], "relaxed_in": "r²SCAN+U (U = 1 eV on Cr)", "starting_structure": "a calculated one, made by putting other elements into a structure from the Materials Project or the Crystallography Open Database and relaxing it with the learned potential PET-OMat"}, "values": {"anisotropy_constant_MJ_per_m3": -0.028, "anisotropy_energy_meV_per_magnetic_atom": -0.016, "easy_plane_at_right_angles_to": "c", "direction_is_clear_of_the_known_error": false, "orbital_moments_μB": {"spins along c": {"Cr": -0.02}, "spins along [1 −1 0]": {"Cr": -0.023}}}, "ground_state": {"method": "r²SCAN+U", "program": "dft", "energy_above_hull_meV_per_atom": 0, "magnetic_order": "antiferromagnetic"}, "notes_on_the_results": {"notes": ["The spins come out lying in the plane at right angles to c. Along c they cost 0.0163 meV per magnetic atom more, so K = −0.0281 MJ/m³. K is less than semilocal functionals usually miss by in an insulator, so which direction is easier isn't settled. The order has less symmetry than the crystal, and this is for the domain whose spins are reversed by the shortest step along [1 −1 1] and kept by that along [111].", "In meV per magnetic atom, the energy along [1 −1 0] less that along c is made of −0.0286 from spin–orbit coupling in second variation and +0.0124 from the dipolar fields between the atoms (without a sample's shape). Half the change in each element's spin–orbit energy is Sr −0.0026, La −0.0125, Cr −0.0167, O +0.0029. That splits what two elements cause together equally between them, and would add up to the first part if second order were exact.", "Orbital moments are means over a site's atoms, projected on orthogonalised (Löwdin) atomic orbitals, in second variation, and positive where parallel to the atom's spin.", "The dipolar part is summed over the spin density of the run without spin–orbit coupling. It leaves out each atom's field on itself, taking an atom to be all the points that lie nearest to it. With touching spheres as the atoms, it would be +0.0162 meV per magnetic atom, in place of +0.0124.", "In its projected form, r²SCAN sees the spin density only along the direction that is being tested, so a tilt of the spins away from that direction has no exchange field.", "The finest k-mesh has 600 points, with a smearing of 0.05 eV. The directions are compared by their free energies at that smearing. The PAW data and the cutoff, of 594 eV, are the defaults of the DFT code."]}, "run_times": {"this_property": ["r²SCAN single point (14 atoms, 75 k-points, spin-polarised): 23 s on 4 vCPUs (Intel Xeon).", "NumPy and SciPy, dipolar sum over the spin density: 8 s on 4 vCPUs (Intel Xeon).", "r²SCAN single point with force-theorem magnetic anisotropy, continued from the converged state (14 atoms, 75 k-points, 600-point k-mesh for the non-self-consistent bands, spin-polarised): 4.1 min on 4 vCPUs (Intel Xeon).", "Together these used 19 vCPU-minutes."]}}